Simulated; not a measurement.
{"material": "amorphous SiO₂/largely crystalline HfO₂ with an oxide layer of Ge, at 10.9×10¹⁴ cations/cm²", "family": "thinner and thicker dipole layers between amorphous silica and largely crystalline hafnia", "design": {"dopant": "Ge", "codopant": null, "share": 50, "cations": 12}, "added_cations_1e14_per_cm2": {"Ge": 10.88}, "method": "Learned potentials made this structure. NEP89 quenched the two films, and PET-MAD relaxed them, and then, with every mass set to 25 u, melted the middle of the stack at 5000 K, held it at 3200 K for 4.5 ps, cooled it to 1400 K in 9 ps and then to 100 K, and relaxed it. r²SCAN at 500 eV (PAW, Γ point, dipole correction) then relaxed it for up to 12 steps, towards 0.12 eV/Å. Atoms tagged 0 stayed where the potentials put them, and those tagged 2 moved as one body. The undoped stacks' and crystalline oxides' values were calculated beforehand in the DFT code, with the same PAW files. A threshold shift is the vacuum step of a blank, which is the same stack with a layer of HfO₂, less this stack's. The blank's layer has as many cations as this one. What HSE06 adds to the blank is taken from a blank with eight. No cell was tested for whether bonds still join the silica to the hafnia.", "check_against_measurements": "At this dose the method failed its check. With La, Al and Y, mean shifts from the blank were 0.37 V off, where predicting no shift gives 0.29, though the three came out in the measured order. From the stack with no layer, which wasn't the check's zero, they were 0.20 V off. The measured values were interpolated or scaled from other doses, and the other elements and quantities are unchecked at this one. No measured shift was compared for Ge.", "limits": "There is no silicon channel, gate metal or fixed charge, and the layer was put at the interface by hand. The potentials have no explicit long-range electrostatics. PET-MAD's energies favour large dipoles more than r²SCAN's do, so it probably exaggerates differences between layers. The slab's free faces can set its gap. The melt's height is fixed by an assumed volume for each oxide, which the added thickness mostly repeats.", "note": "This is one small glass. Its step scatters from glass to glass by 0.6 to 1.2 V, depending on the layer, so only the mean of many is a prediction. A state's shares are as the DFT code divides it among the atoms, and another division would give other shares.", "zero_of_the_shifts": "The blank only adds HfO₂ to HfO₂, which should shift nothing, yet its vacuum step lies 0.41 ± 0.05 V from that of the stack with no layer, for an unknown cause. So the zero of these shifts is unsure by about that much, and those from the blank were mostly more negative than the measured ones. This layer's mean shift is negative from the blank and positive from the stack with no layer, so the calculation doesn't show which way it moves a threshold.", "threshold_shift_of_all_cells_V": {"mean": -0.323, "standard_error": 0.074, "cells": 127, "mean_from_the_stack_with_no_layer": 0.088}, "r2SCAN": {"vacuum_step_hafnia_less_silica_eV": -1.439, "slab_gap_eV": 3.775, "highest_filled_state_shares": {"O": 0.96, "Si": 0.0, "Hf": 0.04, "Ge": 0.0}, "lowest_empty_state_shares": {"O": 0.59, "Si": 0.05, "Hf": 0.11, "Ge": 0.25}, "threshold_shift_V": -0.492, "largest_force_left_eV_per_angstrom": 0.079, "dopants": {"Ge": {"effective_coordination_number": 4.07, "oxygen_bond_angstrom": 1.76, "share_of_its_oxygens_on_Si": 0.34, "share_of_its_oxygens_on_Hf": 0.49}}, "Si_O_Si_bridges": 40, "oxygens_on_one_Si": 16, "O_O_bonds": 0}, "structure_from_the_learned_potentials": {"cell_angstrom": [10.5, 10.5, 30.0], "elements": "O O O Si O Si O Si O O O Si Si O Si O Si O O Si O O O Si Si O O O Si Si O Si O Si O Si O Si O Si O O Si O Si O O O O Si O O O O O O O O O O Si O Si O Si O O O O O Si O O O O O Hf O Hf Hf Hf Hf O O O O Hf O O Hf O O Hf O O Hf O O Hf O O O Hf O O O O Hf O Hf Hf O O O Hf O Hf O Hf O Hf O O Hf O O O O O O O O O O Hf Hf O Hf O Hf O O Hf O O O Ge O Ge O O O O Ge Ge Ge Ge O O O O O O O O O O Ge O O Ge O Ge Ge O O Ge O Ge O", "tags": "000101100101110000010110110111000110101010011011010010101100001101010001111121112211212122222212221121112121221222111212111222212112112122122112111111111111111111111111111111111111", "positions_angstrom": [[5.747, 2.725, 7.417], [1.735, 3.892, 5.449], [0.318, 4.396, 7.595], [6.041, 3.29, 8.89], [6.294, 5.914, 7.277], [3.45, 4.728, 10.009], [0.326, 3.758, 10.038], [0.259, 4.372, 5.968], [9.318, 0.576, 5.187], [8.434, 6.162, 11.847], [5.131, 6.697, 5.182], [8.209, 9.744, 11.876], [0.606, 5.042, 9.08], [0.944, 1.887, 11.771], [8.843, 1.992, 5.847], [10.344, 5.91, 5.564], [7.461, 5.685, 8.379], [9.013, 8.357, 5.827], [1.593, 8.544, 7.551], [8.388, 8.99, 14.758], [6.5, 4.325, 5.226], [6.961, 10.479, 11.149], [9.498, 0.193, 12.234], [5.953, 2.95, 5.828], [3.347, 8.855, 8.404], [7.662, 9.44, 13.389], [3.918, 0.04, 8.414], [10.282, 6.305, 9.826], [9.628, 7.045, 11.158], [5.713, 1.051, 11.188], [9.634, 3.344, 5.357], [9.035, 6.769, 6.029], [1.346, 0.962, 8.219], [1.329, 3.33, 11.23], [6.382, 4.62, 11.702], [6.416, 5.857, 5.648], [3.498, 8.321, 9.908], [2.049, 9.017, 6.068], [5.987, 2.035, 9.908], [10.226, 0.905, 8.25], [7.047, 6.426, 9.726], [4.352, 7.884, 7.52], [3.193, 3.701, 6.177], [2.218, 5.358, 9.123], [6.904, 6.105, 11.312], [0.735, 9.336, 5.211], [3.463, 8.406, 12.589], [3.719, 5.817, 11.178], [9.304, 1.963, 7.416], [4.314, 2.733, 17.239], [8.743, 6.346, 7.602], [9.842, 10.011, 7.523], [1.173, 4.357, 12.444], [4.4, 3.028, 5.264], [8.868, 8.515, 10.989], [3.531, 5.275, 6.658], [4.833, 4.346, 9.257], [2.864, 3.372, 10.691], [7.236, 1.981, 5.512], [2.794, 10.474, 6.176], [9.833, 9.723, 5.923], [7.792, 6.409, 5.074], [0.232, 0.553, 11.242], [5.654, 1.988, 12.498], [3.943, 6.858, 6.284], [9.95, 0.79, 9.837], [7.516, 4.09, 8.696], [0.274, 7.199, 12.303], [2.828, 7.73, 5.47], [3.059, 2.506, 7.299], [2.815, 0.906, 7.528], [4.279, 0.266, 11.27], [1.998, 0.368, 20.218], [6.813, 5.477, 20.855], [3.97, 4.308, 16.894], [2.244, 4.678, 14.864], [0.514, 5.669, 24.496], [1.08, 0.362, 17.655], [7.885, 6.83, 17.461], [8.002, 1.372, 20.789], [2.265, 8.334, 23.391], [7.513, 5.67, 24.496], [9.415, 3.118, 21.331], [0.75, 5.245, 20.169], [7.514, 6.922, 22.912], [2.093, 2.984, 21.178], [9.263, 8.333, 23.394], [6.989, 10.32, 20.187], [7.512, 4.198, 23.108], [5.76, 3.082, 23.398], [0.512, 9.448, 23.108], [9.262, 4.522, 24.923], [7.515, 0.418, 24.502], [7.511, 1.672, 22.92], [6.816, 7.965, 18.849], [0.513, 0.417, 24.502], [5.768, 9.77, 24.924], [2.263, 4.52, 24.926], [0.283, 6.494, 18.691], [10.439, 2.896, 19.071], [7.516, 9.451, 23.105], [5.686, 8.13, 21.171], [7.625, 7.266, 20.753], [3.767, 1.543, 16.273], [5.758, 1.714, 24.875], [1.709, 3.129, 17.082], [2.262, 6.962, 24.864], [0.485, 9.525, 20.805], [5.763, 6.965, 24.866], [4.012, 5.67, 24.494], [5.873, 4.253, 19.75], [4.01, 4.197, 23.106], [9.261, 9.769, 24.926], [9.265, 1.712, 24.875], [2.805, 9.765, 18.693], [2.675, 9.477, 16.537], [0.513, 9.107, 16.409], [2.261, 1.71, 24.877], [8.806, 1.926, 14.959], [5.761, 4.524, 24.92], [3.73, 1.738, 20.704], [8.876, 6.672, 19.365], [5.917, 2.985, 17.045], [2.261, 3.08, 23.401], [0.513, 6.921, 22.911], [4.013, 6.922, 22.911], [2.266, 9.768, 24.922], [4.037, 2.489, 18.834], [9.266, 6.963, 24.868], [1.113, 8.576, 18.956], [2.256, 8.211, 21.279], [0.513, 1.67, 22.919], [4.205, 5.363, 19.985], [9.586, 10.039, 15.244], [9.261, 3.082, 23.4], [3.919, 7.114, 20.771], [4.01, 1.671, 22.919], [5.766, 8.334, 23.392], [9.344, 8.341, 21.302], [4.015, 0.417, 24.502], [4.018, 9.45, 23.108], [5.493, 2.766, 21.176], [8.598, 3.61, 17.929], [0.513, 4.197, 23.109], [1.472, 9.988, 11.314], [1.812, 6.122, 17.438], [0.796, 4.044, 14.105], [5.448, 10.162, 17.74], [0.577, 1.993, 17.688], [9.478, 1.94, 16.985], [1.071, 7.93, 14.938], [2.644, 0.284, 13.833], [8.903, 7.507, 14.501], [6.234, 10.119, 16.194], [0.483, 3.601, 20.669], [6.407, 4.337, 15.905], [10.48, 6.935, 14.015], [5.886, 7.308, 11.766], [7.212, 0.886, 15.583], [4.11, 8.245, 19.072], [9.633, 5.255, 17.527], [5.653, 4.009, 14.367], [8.114, 2.821, 13.334], [8.061, 3.62, 15.918], [4.384, 10.489, 19.982], [9.683, 0.436, 20.482], [7.365, 8.739, 16.053], [2.983, 10.056, 12.236], [10.152, 5.301, 14.494], [5.002, 9.824, 14.992], [2.307, 4.726, 16.592], [7.512, 2.707, 19.404], [6.526, 3.411, 12.975], [3.476, 0.049, 15.359], [0.211, 2.498, 14.576], [7.099, 4.996, 18.24], [5.733, 9.364, 19.38], [9.742, 7.871, 17.224], [4.185, 7.472, 11.314], [6.676, 6.044, 16.027]]}, "structure_after_r2SCAN": {"cell_angstrom": [10.5, 10.5, 30.0], "elements": "O O O Si O Si O Si O O O Si Si O Si O Si O O Si O O O Si Si O O O Si Si O Si O Si O Si O Si O Si O O Si O Si O O O O Si O O O O O O O O O O Si O Si O Si O O O O O Si O O O O O Hf O Hf Hf Hf Hf O O O O Hf O O Hf O O Hf O O Hf O O Hf O O O Hf O O O O Hf O Hf Hf O O O Hf O Hf O Hf O Hf O O Hf O O O O O O O O O O Hf Hf O Hf O Hf O O Hf O O O Ge O Ge O O O O Ge Ge Ge Ge O O O O O O O O O O Ge O O Ge O Ge Ge O O Ge O Ge O", "tags": "000101100101110000010110110111000110101010011011010010101100001101010001111121112211212122222212221121112121221222111212111222212112112122122112111111111111111111111111111111111111", "positions_angstrom": [[5.747, 2.725, 7.417], [1.735, 3.892, 5.449], [0.318, 4.396, 7.595], [6.042, 3.309, 8.883], [6.294, 5.914, 7.277], [3.472, 4.77, 9.972], [0.334, 3.851, 10.068], [0.259, 4.372, 5.968], [9.318, 0.576, 5.187], [8.492, 6.259, 11.828], [5.131, 6.697, 5.182], [8.29, 9.808, 11.864], [0.621, 5.093, 9.061], [0.954, 1.984, 11.774], [8.843, 1.992, 5.847], [10.344, 5.91, 5.564], [7.461, 5.685, 8.379], [9.013, 8.357, 5.827], [1.593, 8.544, 7.551], [8.573, 9.106, 14.719], [6.5, 4.325, 5.226], [7.044, 10.545, 11.142], [9.578, 0.247, 12.245], [5.953, 2.95, 5.828], [3.357, 8.862, 8.406], [7.766, 9.479, 13.374], [3.918, 0.04, 8.414], [10.312, 6.376, 9.781], [9.69, 7.123, 11.123], [5.795, 1.107, 11.21], [9.634, 3.344, 5.357], [9.035, 6.769, 6.029], [1.346, 0.962, 8.219], [1.378, 3.405, 11.214], [6.489, 4.652, 11.623], [6.416, 5.857, 5.648], [3.516, 8.347, 9.914], [2.049, 9.017, 6.068], [6.009, 2.071, 9.912], [10.226, 0.905, 8.25], [7.081, 6.468, 9.706], [4.352, 7.884, 7.52], [3.193, 3.701, 6.177], [2.234, 5.401, 9.094], [6.963, 6.165, 11.294], [0.735, 9.336, 5.211], [3.52, 8.459, 12.592], [3.753, 5.847, 11.15], [9.304, 1.963, 7.416], [4.574, 2.905, 17.212], [8.743, 6.346, 7.602], [9.842, 10.011, 7.523], [1.362, 4.455, 12.418], [4.4, 3.028, 5.264], [8.938, 8.595, 10.954], [3.531, 5.275, 6.658], [4.852, 4.385, 9.222], [2.89, 3.394, 10.615], [7.236, 1.981, 5.512], [2.794, 10.474, 6.176], [9.833, 9.723, 5.923], [7.792, 6.409, 5.074], [0.297, 0.625, 11.246], [5.792, 2.055, 12.515], [3.943, 6.858, 6.284], [9.988, 0.817, 9.845], [7.516, 4.09, 8.696], [0.37, 7.282, 12.232], [2.828, 7.73, 5.47], [3.059, 2.506, 7.299], [2.815, 0.906, 7.528], [4.366, 0.326, 11.306], [2.193, 0.585, 20.146], [7.06, 5.677, 20.81], [4.214, 4.481, 16.885], [2.507, 4.784, 14.846], [0.761, 5.874, 24.465], [1.282, 0.527, 17.563], [8.097, 7.024, 17.416], [8.202, 1.594, 20.764], [2.512, 8.538, 23.36], [7.76, 5.875, 24.465], [9.646, 3.321, 21.298], [0.947, 5.41, 20.11], [7.761, 7.127, 22.881], [2.33, 3.174, 21.127], [9.51, 8.538, 23.363], [7.182, 10.554, 20.16], [7.758, 4.403, 23.077], [6.007, 3.287, 23.367], [0.759, 9.653, 23.077], [9.509, 4.727, 24.892], [7.762, 0.622, 24.471], [7.758, 1.876, 22.889], [7.054, 8.185, 18.817], [0.76, 0.622, 24.471], [6.015, 9.975, 24.892], [2.51, 4.725, 24.894], [0.494, 6.678, 18.652], [10.632, 3.044, 19.028], [7.763, 9.656, 23.074], [5.93, 8.342, 21.148], [7.857, 7.47, 20.714], [3.959, 1.697, 16.297], [6.005, 1.919, 24.843], [1.945, 3.306, 17.111], [2.508, 7.167, 24.832], [0.699, 9.747, 20.803], [6.01, 7.17, 24.834], [4.259, 5.874, 24.463], [6.099, 4.458, 19.72], [4.257, 4.401, 23.074], [9.508, 9.974, 24.895], [9.512, 1.917, 24.843], [2.985, 9.911, 18.681], [2.898, 9.604, 16.523], [0.73, 9.273, 16.313], [2.507, 1.915, 24.845], [9.024, 2.1, 14.898], [6.007, 4.729, 24.889], [3.977, 1.93, 20.67], [9.085, 6.867, 19.307], [6.163, 3.128, 16.926], [2.508, 3.284, 23.37], [0.76, 7.126, 22.879], [4.26, 7.127, 22.879], [2.512, 9.972, 24.89], [4.363, 2.709, 18.821], [9.512, 7.168, 24.837], [1.312, 8.739, 18.969], [2.521, 8.448, 21.245], [0.76, 1.874, 22.888], [4.442, 5.57, 19.976], [9.778, 10.164, 15.163], [9.508, 3.287, 23.368], [4.168, 7.325, 20.745], [4.257, 1.876, 22.887], [6.013, 8.538, 23.36], [9.584, 8.536, 21.265], [4.262, 0.622, 24.47], [4.265, 9.654, 23.076], [5.742, 2.966, 21.157], [8.796, 3.795, 17.865], [0.76, 4.402, 23.077], [1.563, 10.094, 11.34], [2.016, 6.29, 17.39], [1.048, 4.186, 14.095], [5.728, 10.402, 17.707], [0.78, 2.162, 17.638], [9.682, 2.114, 16.928], [1.28, 8.103, 14.829], [2.802, 0.39, 13.858], [9.105, 7.624, 14.487], [6.466, 10.303, 16.151], [0.71, 3.76, 20.604], [6.633, 4.513, 15.828], [10.676, 7.075, 13.964], [5.92, 7.34, 11.752], [7.443, 1.042, 15.489], [4.357, 8.431, 19.022], [9.836, 5.433, 17.486], [5.869, 4.182, 14.296], [8.292, 2.936, 13.252], [8.291, 3.802, 15.831], [4.575, 10.674, 19.934], [9.878, 0.638, 20.494], [7.572, 8.9, 16.03], [3.071, 10.124, 12.266], [10.413, 5.448, 14.491], [5.21, 10.004, 14.972], [2.55, 4.887, 16.578], [7.731, 2.913, 19.36], [6.687, 3.488, 12.923], [3.682, 0.204, 15.368], [0.444, 2.648, 14.564], [7.294, 5.181, 18.182], [5.953, 9.577, 19.33], [9.983, 8.044, 17.157], [4.216, 7.504, 11.316], [6.902, 6.216, 15.974]]}, "run_times": ["melt and quench of 2 cells with the learned potential PET-MAD, 64 runs (180 atoms): 3,212 to 9,440 s each on 4 vCPUs (AMD EPYC, Intel Xeon).", "r²SCAN relaxation, 128 runs (180 atoms): 86 to 940 s each on 16 vCPUs (AMD EPYC, Intel Xeon).", "HSE06 single point, 4 runs (180 atoms): 495 to 1,134 s each on 16 vCPUs (AMD EPYC)."]}